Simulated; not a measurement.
{"formula": "NaScGe2Cl8", "space_group": "P-1", "property": "spin–orbit splittings at the band edges", "method": {"name": "r²SCAN with spin–orbit coupling", "program": "dft", "known_error": "In our tests on 11 semiconductors with no atom heavier than tellurium, r²SCAN's split-off energies were typically 5% under the measured ones (in Carrier and Wei, arXiv:cond-mat/0403409), while its gaps are usually too narrow, and its spin splittings have had only one test against measurement (Sakano et al., arXiv:1205.3005)."}, "notes": ["The bands, and so the gap, were made self-consistent with spin–orbit coupling, with no atom moved.", "The crystal has an inversion, which with time reversal keeps every level twofold, so no band's spins are split.", "Coordinates of k are in the reciprocal axes of the conventional cell.", "The remaining notes are on the crystal's structure and ground state.", "The gap of a halide in r²SCAN+rVV10 is typically 25 to 35% too narrow, by our tests."], "structure": {"cell": {"a": 5.895, "b": 6.716, "c": 7.819, "alpha": 92.37, "beta": 93.9, "gamma": 92.91}, "sites": [["Na", "1a", 0, 0, 0], ["Sc", "1b", 0, 0, 0.5], ["Ge", "2i", 0.4789, 0.5671, 0.2539], ["Cl", "2i", 0.2156, 0.1756, 0.2912], ["Cl", "2i", 0.2113, 0.6894, 0.4563], ["Cl", "2i", 0.2866, 0.1084, 0.7467], ["Cl", "2i", 0.2601, 0.6506, 0.0166]], "relaxed_in": "r²SCAN+rVV10", "starting_structure": "a calculated one from the Alexandria database"}, "values": {"r²SCAN_gap_without_the_coupling_eV": 3.15, "r²SCAN_gap_with_the_coupling_eV": 3.15, "valence_top_at": "zone-boundary point k = (0, 0.5, 0)", "conduction_bottom_at": "zone-boundary point k = (−0.5, 0.5, 0.5)", "valence_spin_splitting_meV": 0, "valence_spin_splitting_coefficient_α_eV_Å": 0, "conduction_spin_splitting_meV": 0, "conduction_spin_splitting_coefficient_α_eV_Å": 0}, "ground_state": {"method": "r²SCAN+rVV10", "program": "dft", "energy_above_hull_meV_per_atom": 41, "magnetic_order": "none"}, "notes_on_the_results": {"notes": ["Without the coupling, neither edge is a threefold level that lies clear of the other bands, so no split-off energy is given."]}, "run_times": {"this_property": ["r²SCAN single point (12 atoms, 32 k-points): 11 s on 4 vCPUs (Intel Xeon).", "r²SCAN single point (12 atoms, 126 k-points): 9 s on 16 vCPUs (Intel Xeon).", "r²SCAN single point with band energies, 2 runs (12 atoms, 32 k-points): 8 s (bands at 82 k-points) and 13 s (bands at 132 k-points) on 16 vCPUs (Intel Xeon).", "r²SCAN+SOC single point with band energies (12 atoms, 32 k-points, with a search for the band edges over many further k-points): 18 s on 16 vCPUs (Intel Xeon).", "Together these used 14 vCPU-minutes."]}}